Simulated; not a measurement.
{"material": "amorphous SiO₂/largely crystalline HfO₂ with an oxide layer of 50% Hg and 50% La", "family": "dipole layers between amorphous silica and largely crystalline hafnia", "design": {"dopant": "La", "codopant": "Hg", "share": 50}, "added_cations_1e14_per_cm2": {"Hg": 3.63, "La": 3.63}, "method": "Learned potentials made this structure. NEP89 quenched the two films, and PET-MAD relaxed them, and then, with every mass set to 25 u, melted the middle of the stack at 5000 K, held it at 3200 K for 4.5 ps, cooled it to 1400 K in 9 ps and then to 100 K, and relaxed it. r²SCAN at 500 eV (PAW, Γ point, dipole correction) then relaxed it for up to 12 steps, towards 0.12 eV/Å. Atoms tagged 0 stayed where the potentials put them, and those tagged 2 moved as one body. The undoped stacks' and crystalline oxides' values were calculated beforehand in the DFT code, with the same PAW files. A threshold shift is the vacuum step of a blank, which is the same stack with a layer of HfO₂, less this stack's.", "check_against_measurements": "This method missed its check: for six elements, differences between mean shifts were 0.32 V off, where 0.25 was allowed and predicting no change gives 0.44. That supports a large change's direction, and not its size. The other quantities are unchecked. No measured shift was compared for Hg.", "limits": "There is no silicon channel, gate metal or fixed charge, and the layer was put at the interface by hand. The potentials have no explicit long-range electrostatics. PET-MAD's energies favour large dipoles more than r²SCAN's do, so it probably exaggerates differences between layers. The slab's free faces can set its gap. The melt's height is fixed by an assumed volume for each oxide, which the added thickness mostly repeats.", "note": "This is one small glass. Its step scatters from glass to glass by 0.6 to 1.2 V, depending on the layer, so only the mean of many is a prediction. A state's shares are as the DFT code divides it among the atoms, and another division would give other shares.", "zero_of_the_shifts": "The blank only adds HfO₂ to HfO₂, which should shift nothing, yet its vacuum step lies 0.26 ± 0.05 V from that of the stack with no layer, for an unknown cause. So the zero of these shifts is unsure by about that much, and those from the blank were mostly more negative than the measured ones.", "r2SCAN": {"vacuum_step_hafnia_less_silica_eV": 0.093, "slab_gap_eV": 0.734, "highest_filled_state_shares": {"O": 0.95, "Si": 0.0, "Hf": 0.05, "La": 0.0, "Hg": 0.0}, "lowest_empty_state_shares": {"O": 0.5, "Si": 0.02, "Hf": 0.03, "La": 0.0, "Hg": 0.45}, "threshold_shift_V": -1.061, "largest_force_left_eV_per_angstrom": 0.502, "dopants": {"Hg": {"effective_coordination_number": 2.44, "oxygen_bond_angstrom": 2.076, "share_of_its_oxygens_on_Si": 0.56, "share_of_its_oxygens_on_Hf": 0.56}, "La": {"effective_coordination_number": 6.27, "oxygen_bond_angstrom": 2.484, "share_of_its_oxygens_on_Si": 0.09, "share_of_its_oxygens_on_Hf": 1.0}}, "Si_O_Si_bridges": 44, "oxygens_on_one_Si": 8, "O_O_bonds": 0}, "structure_from_the_learned_potentials": {"cell_angstrom": [10.5, 10.5, 30.0], "elements": "O O O Si O O Si O O Si Si Si O O Si Si O Si O Si O Si Si Si O O Si O Si O O O Si Si O O Si O O Si O O Si O O O O O O O O O O Si O Si Si O O Si O O O O O O O O Si O O O O Hf Hf O O O O O O O O Hf Hf O O Hf O O O Hf O O O O Hf Hf O O O O Hf O Hf O O O Hf O Hf Hf O O O O O Hf Hf Hf O O O Hf Hf O O Hf O Hf O O O Hf O Hf O O O O Hf O Hf O La Hg O La O Hg O Hg La O La O O Hg O O O O", "tags": "011011110011110001000010000011011101011110111101000011001110011110001010212112212221211212111111112222111222212212111221122122111222221121122211111111111111111111", "positions_angstrom": [[9.99, 1.163, 5.69], [10.312, 10.045, 11.974], [3.192, 0.695, 12.04], [6.334, 0.602, 7.479], [8.702, 3.182, 15.533], [7.028, 6.467, 9.756], [8.086, 5.055, 12.205], [0.408, 7.595, 12.204], [8.33, 4.993, 8.182], [7.31, 4.896, 9.446], [0.318, 1.894, 9.619], [5.692, 9.519, 9.611], [5.995, 9.852, 14.095], [0.446, 3.164, 10.613], [10.016, 8.405, 8.07], [2.273, 7.023, 7.3], [2.165, 5.665, 6.401], [6.527, 7.159, 11.114], [5.89, 4.426, 8.766], [10.462, 2.546, 6.479], [2.137, 4.033, 8.471], [7.879, 7.685, 6.256], [0.496, 4.426, 11.652], [8.198, 4.75, 6.565], [9.816, 9.944, 7.569], [5.176, 10.099, 6.927], [4.969, 8.501, 7.149], [7.59, 0.715, 6.461], [4.123, 5.34, 12.006], [7.634, 6.632, 12.202], [8.616, 7.689, 7.694], [7.861, 3.766, 18.509], [9.308, 1.91, 14.665], [0.468, 8.796, 11.127], [2.608, 6.528, 8.824], [7.759, 4.216, 10.813], [9.007, 10.452, 6.244], [3.491, 4.752, 10.621], [1.04, 5.521, 10.575], [9.256, 0.787, 11.862], [2.031, 9.175, 10.746], [3.49, 7.952, 6.705], [6.981, 0.535, 13.635], [10.231, 8.446, 9.7], [9.497, 1.203, 10.298], [1.645, 5.984, 16.693], [8.546, 9.016, 5.492], [2.822, 0.816, 18.536], [6.987, 0.029, 8.844], [0.841, 7.789, 7.349], [8.214, 6.169, 5.722], [1.482, 3.083, 6.118], [8.216, 0.694, 14.696], [5.939, 3.504, 13.672], [6.249, 7.796, 6.411], [5.566, 3.624, 7.367], [2.306, 5.182, 9.629], [5.115, 6.568, 11.603], [1.743, 1.051, 9.757], [2.477, 4.132, 6.886], [10.492, 2.224, 8.061], [9.666, 5.014, 12.336], [9.587, 1.959, 12.985], [4.333, 10.401, 9.916], [6.378, 8.76, 10.872], [5.664, 2.043, 7.679], [4.088, 3.887, 6.738], [4.992, 8.235, 8.738], [2.825, 0.092, 10.577], [6.736, 4.058, 6.318], [1.357, 4.022, 12.958], [9.41, 3.754, 6.135], [3.618, 0.293, 22.494], [3.506, 0.144, 20.36], [2.206, 5.55, 22.979], [2.242, 9.078, 20.843], [4.932, 3.282, 17.747], [8.827, 2.051, 24.458], [8.829, 9.047, 24.459], [6.448, 1.484, 16.64], [1.091, 0.3, 22.693], [6.342, 3.802, 22.694], [0.769, 9.051, 24.505], [6.802, 3.386, 16.738], [10.123, 0.3, 24.086], [3.002, 7.448, 18.446], [7.645, 9.203, 20.875], [2.207, 9.05, 22.979], [8.957, 6.289, 18.318], [8.828, 5.552, 24.461], [5.295, 9.736, 17.397], [1.221, 2.612, 19.455], [10.223, 2.159, 20.712], [7.602, 8.149, 15.863], [2.083, 5.904, 20.828], [4.771, 8.902, 20.34], [5.784, 8.726, 15.789], [8.683, 3.441, 20.371], [8.87, 7.294, 22.501], [3.577, 9.048, 24.452], [8.871, 0.296, 22.502], [0.768, 2.051, 24.506], [1.426, 7.91, 17.339], [1.59, 9.62, 16.434], [4.693, 1.31, 17.536], [6.343, 0.302, 22.693], [3.617, 3.797, 22.495], [1.089, 3.8, 22.691], [4.87, 7.3, 24.08], [1.589, 3.168, 17.493], [7.458, 9.051, 22.986], [2.205, 2.051, 22.978], [10.157, 7.578, 16.108], [6.016, 2.05, 24.507], [7.925, 5.382, 20.769], [0.253, 1.139, 18.456], [2.469, 1.899, 20.865], [4.87, 0.299, 24.079], [10.123, 3.8, 24.085], [1.475, 1.082, 16.821], [5.006, 5.917, 19.592], [1.092, 7.299, 22.692], [6.344, 7.302, 22.695], [6.924, 5.794, 18.942], [4.87, 3.8, 24.08], [6.017, 5.55, 24.508], [5.266, 0.806, 19.507], [8.665, 8.151, 17.518], [0.054, 8.282, 18.756], [7.457, 2.051, 22.985], [3.575, 2.048, 24.449], [3.577, 5.551, 24.45], [0.77, 5.549, 24.505], [10.122, 7.299, 24.084], [6.392, 5.408, 17.087], [3.628, 7.179, 20.306], [3.619, 7.296, 22.494], [7.584, 1.958, 20.889], [8.265, 9.937, 18.378], [8.868, 3.798, 22.502], [7.458, 5.551, 22.987], [6.017, 9.052, 24.506], [6.422, 9.594, 19.335], [6.844, 7.756, 18.509], [9.619, 10.468, 20.246], [2.36, 2.379, 12.616], [5.505, 3.862, 15.15], [4.002, 5.409, 17.003], [6.142, 1.914, 13.456], [10.395, 7.714, 14.13], [7.345, 4.277, 13.367], [3.188, 7.904, 13.54], [10.335, 6.525, 20.428], [3.107, 5.907, 13.083], [10.328, 4.639, 16.989], [4.516, 7.27, 15.709], [3.347, 1.34, 15.937], [3.3, 10.262, 14.478], [4.885, 4.013, 12.551], [7.742, 0.298, 12.182], [0.239, 1.577, 15.315], [0.023, 4.337, 19.43]]}, "structure_after_r2SCAN": {"cell_angstrom": [10.5, 10.5, 30.0], "elements": "O O O Si O O Si O O Si Si Si O O Si Si O Si O Si O Si Si Si O O Si O Si O O O Si Si O O Si O O Si O O Si O O O O O O O O O O Si O Si Si O O Si O O O O O O O O Si O O O O Hf Hf O O O O O O O O Hf Hf O O Hf O O O Hf O O O O Hf Hf O O O O Hf O Hf O O O Hf O Hf Hf O O O O O Hf Hf Hf O O O Hf Hf O O Hf O Hf O O O Hf O Hf O O O O Hf O Hf O La Hg O La O Hg O Hg La O La O O Hg O O O O", "tags": "011011110011110001000010000011011101011110111101000011001110011110001010212112212221211212111111112222111222212212111221122122111222221121122211111111111111111111", "positions_angstrom": [[9.99, 1.163, 5.69], [10.528, 9.952, 11.915], [3.077, 0.365, 12.168], [6.334, 0.602, 7.479], [9.241, 3.019, 15.364], [7.028, 6.461, 9.765], [8.168, 4.992, 12.198], [0.433, 7.45, 12.021], [8.33, 4.993, 8.182], [7.31, 4.896, 9.446], [0.394, 1.841, 9.589], [5.739, 9.49, 9.621], [6.362, 9.703, 14.196], [0.493, 3.083, 10.606], [10.016, 8.405, 8.07], [2.273, 7.023, 7.3], [2.165, 5.665, 6.401], [6.597, 7.12, 11.156], [5.89, 4.426, 8.766], [10.462, 2.546, 6.479], [2.137, 4.033, 8.471], [7.879, 7.685, 6.256], [0.574, 4.329, 11.65], [8.198, 4.75, 6.565], [9.816, 9.944, 7.569], [5.176, 10.099, 6.927], [4.969, 8.501, 7.149], [7.59, 0.715, 6.461], [4.156, 5.31, 11.998], [7.737, 6.576, 12.201], [8.616, 7.689, 7.694], [8.527, 3.61, 18.18], [9.771, 1.715, 14.529], [0.568, 8.682, 11.022], [2.608, 6.528, 8.824], [7.795, 4.202, 10.793], [9.007, 10.452, 6.244], [3.594, 4.733, 10.581], [1.106, 5.429, 10.585], [9.447, 0.659, 11.796], [2.114, 9.03, 10.547], [3.49, 7.952, 6.705], [7.284, 0.466, 13.669], [10.208, 8.407, 9.672], [9.607, 1.07, 10.229], [2.17, 5.926, 16.426], [8.546, 9.016, 5.492], [3.448, 0.372, 18.169], [6.987, 0.029, 8.844], [0.841, 7.789, 7.349], [8.214, 6.169, 5.722], [1.482, 3.083, 6.118], [8.628, 0.547, 14.586], [6.015, 3.388, 13.651], [6.249, 7.796, 6.411], [5.566, 3.624, 7.367], [2.367, 5.167, 9.626], [5.227, 6.494, 11.712], [1.846, 1.025, 9.782], [2.477, 4.132, 6.886], [10.492, 2.224, 8.061], [9.745, 4.889, 12.358], [9.899, 1.838, 12.86], [4.414, 10.405, 9.989], [6.402, 8.719, 10.893], [5.664, 2.043, 7.679], [4.088, 3.887, 6.738], [4.992, 8.235, 8.738], [2.869, -0.028, 10.557], [6.736, 4.058, 6.318], [1.48, 3.91, 12.931], [9.41, 3.754, 6.135], [4.322, -0.094, 22.181], [4.143, -0.211, 20.068], [2.909, 5.163, 22.666], [2.931, 8.668, 20.52], [5.625, 3.036, 17.752], [9.53, 1.665, 24.145], [9.532, 8.66, 24.147], [6.902, 1.369, 16.218], [1.794, -0.086, 22.38], [7.045, 3.415, 22.381], [1.472, 8.664, 24.192], [7.351, 3.23, 16.539], [10.826, -0.087, 23.773], [3.707, 7.175, 18.163], [8.372, 8.774, 20.512], [2.91, 8.663, 22.666], [9.618, 6.16, 18.0], [9.531, 5.165, 24.148], [5.942, 9.6, 17.182], [1.888, 2.379, 19.2], [10.92, 1.915, 20.418], [8.402, 7.968, 15.5], [2.769, 5.55, 20.455], [5.472, 8.601, 20.043], [6.533, 8.321, 15.848], [9.33, 3.152, 20.082], [9.573, 6.908, 22.188], [4.28, 8.661, 24.139], [9.574, -0.091, 22.19], [1.471, 1.664, 24.194], [2.16, 7.812, 17.134], [2.688, 9.343, 15.865], [5.307, 1.101, 17.345], [7.046, -0.084, 22.38], [4.32, 3.41, 22.183], [1.792, 3.413, 22.378], [5.573, 6.913, 23.768], [2.32, 2.925, 17.199], [8.162, 8.664, 22.673], [2.908, 1.664, 22.665], [10.92, 7.874, 15.919], [6.719, 1.664, 24.194], [8.582, 5.095, 20.44], [0.938, 0.94, 18.115], [3.125, 1.536, 20.521], [5.573, -0.088, 23.766], [10.826, 3.413, 23.772], [2.15, 0.879, 16.514], [5.707, 5.69, 19.282], [1.795, 6.913, 22.38], [7.046, 6.915, 22.382], [7.62, 5.649, 18.642], [5.573, 3.413, 23.767], [6.72, 5.163, 24.195], [5.878, 0.56, 19.292], [9.385, 8.057, 17.254], [0.744, 8.171, 18.517], [8.16, 1.664, 22.672], [4.278, 1.662, 24.136], [4.28, 5.165, 24.137], [1.473, 5.162, 24.192], [10.825, 6.912, 23.772], [6.954, 5.234, 16.816], [4.297, 6.901, 20.064], [4.322, 6.909, 22.181], [8.323, 1.576, 20.496], [8.882, 9.807, 18.089], [9.57, 3.412, 22.19], [8.161, 5.164, 22.674], [6.72, 8.666, 24.194], [7.083, 9.39, 19.11], [7.4, 7.622, 17.954], [10.294, 10.228, 19.97], [2.353, 2.178, 12.647], [5.694, 3.694, 15.165], [4.543, 5.042, 17.04], [6.313, 1.777, 13.402], [10.803, 7.739, 13.961], [7.411, 4.17, 13.332], [3.45, 7.434, 14.226], [11.028, 6.303, 20.175], [2.96, 6.024, 12.828], [10.906, 4.391, 16.783], [5.087, 7.021, 15.495], [3.969, 1.31, 15.685], [4.205, 10.327, 14.15], [4.849, 3.973, 12.662], [7.939, 0.205, 12.174], [0.732, 1.293, 15.09], [0.65, 4.082, 19.104]]}, "run_times": ["melt and quench of 2 cells with the learned potential PET-MAD, 64 runs (162 atoms): 2,483 to 5,645 s each on 4 vCPUs (AMD EPYC, Intel Xeon).", "r²SCAN relaxation, 117 runs (162 atoms): 129 to 1,489 s each on 16 vCPUs (AMD EPYC, Intel Xeon).", "HSE06 single point, 3 runs (162 atoms): 426 to 849 s each on 16 vCPUs (AMD EPYC, Intel Xeon)."]}